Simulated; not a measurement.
{"formula": "Sc3Mg3In2", "space_group": "Amm2", "property": "electric field gradients and quadrupole couplings", "method": {"name": "r²SCAN", "program": "dft", "known_error": "In our tests on 74 crystals, none a known magnet or with a U, 83 quadrupole couplings lay typically 10% from the measured ones, but small ones can be far off, and in four salts with nearly degenerate d orbitals Fe's Mössbauer splittings were mostly 1.6 to 3 times too large."}, "notes": ["The gradients are for atoms at rest. Vzz is the tensor's principal value of largest size. A coupling is the size of eQVzz/h, for the isotope's tabulated quadrupole moment Q (Stone, IAEA, INDC(NDS)-0833, 2021). A site's number counts its element's sites in the structure's order.", "Spin–orbit coupling is left out, which can move the gradients at and beside In. In our tests it moved some heavy elements' by next to nothing, and Bi's in Bi₂Se₃ by over half.", "The gradients are those of the magnetic state, whose order, uneven filling of the orbitals or slight distortion can give a site a gradient or an asymmetry that the structure's symmetry forbids. Where it makes a site's atoms differ, the largest is given. An NQR line leaves out the hyperfine field of that order, which would split it."], "caution": "Some of these results are doubtful; see the notes after them.", "structure": {"cell": {"a": 5.05, "b": 6.421, "c": 11.128}, "sites": [["Sc", "2a", 0, 0, 0], ["Sc", "4e", 0.5, 0.2515, 0.4155], ["Mg", "2b", 0.5, 0, 0.6616], ["Mg", "4d", 0, 0.2461, 0.747], ["In", "2a", 0, 0, 0.4885], ["In", "2b", 0.5, 0, 0.1643]], "relaxed_in": "r²SCAN", "starting_structure": "a calculated one from the Open Quantum Materials Database"}, "values": {"sites": {"Sc1": {"Vzz_1e21_V_per_m2": -0.52, "asymmetry": 0.11, "isotope": "45Sc", "quadrupole_coupling_size_MHz": 2.78, "highest_NQR_line_MHz": 0.594}, "Sc2": {"Vzz_1e21_V_per_m2": -2.03, "asymmetry": 0.09, "isotope": "45Sc", "quadrupole_coupling_size_MHz": 10.8, "highest_NQR_line_MHz": 2.32}, "Mg1": {"Vzz_1e21_V_per_m2": -1.28, "asymmetry": 0.14, "isotope": "25Mg", "quadrupole_coupling_size_MHz": 6.14, "highest_NQR_line_MHz": 1.83}, "Mg2": {"Vzz_1e21_V_per_m2": -0.81, "asymmetry": 0.89, "isotope": "25Mg", "quadrupole_coupling_size_MHz": 3.91, "highest_NQR_line_MHz": 1.05}, "In1": {"Vzz_1e21_V_per_m2": 13.9, "asymmetry": 0.06, "Vzz_axis": "along c", "isotope": "115In", "quadrupole_coupling_size_MHz": 259, "highest_NQR_line_MHz": 43.2}, "In2": {"Vzz_1e21_V_per_m2": -9.26, "asymmetry": 0.38, "Vzz_axis": "along c", "isotope": "115In", "quadrupole_coupling_size_MHz": 173, "highest_NQR_line_MHz": 28.5}}}, "ground_state": {"method": "r²SCAN", "program": "dft", "energy_above_hull_meV_per_atom": 84, "magnetic_order": "antiferromagnetic"}, "notes_on_the_results": {"notes": ["By Löwdin's projections, In1's p orbital along the axis of Vzz holds 1.03 electrons, and the two across it 1.14 each on average; In2's p orbital along the axis of Vzz holds 1.13 electrons, and the two across it 1.13 each on average. These counts move charge from anions to cations, so they compare only between sites with like neighbours, and to about 0.03 electron. In our tests an imbalance of under 0.2 electron followed the gradient poorly.", "At Sc1, Sc2, Mg1 and Mg2, a coarser mesh of k-points may change the gradient by up to a quarter, or by 0.04 × 10²¹ V/m² where it is small.", "Where the asymmetry is near 1, Vzz's sign and axis say little.", "The remaining notes are on the crystal's structure and ground state.", "Another structure of this formula, one from OQMD in space group Pm, lies 59 meV per atom below the crystal.", "Only some starts reach its moments, and DFT often gives such a metal moments that the real one lacks, so this one's may not be real."]}, "run_times": {"this_property": ["r²SCAN single point with electric field gradients, 2 runs (16 atoms, spin-polarised): 2.5 min (252 k-points) and 4.2 min (504 k-points) on 16 vCPUs (Intel Xeon).", "r²SCAN single point (16 atoms, 252 k-points, spin-polarised): 4.9 min on 16 vCPUs (Intel Xeon).", "Together these used 3.1 vCPU-hours."]}}